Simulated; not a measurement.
{"series": "A molecule breaks one of a surface atom's bonds (the etchant: H₂O; the proton's relay: none; the surface: amorphous Si₃N₄ with 4.3 NH₂ and 4.3 NH per nm²; the site: 1; the bond: to *N (a back bond); the atom's bonds to the solid: 3)", "what_changes": "the atom's end groups", "about": "These values are gathered from the members' own records, and the series may have further members that aren't given here. A pair of members is compared in the methods that have both. The methods disagree on it if two put it in opposite orders, each by more than any stated margin, and it's otherwise too close to tell if one is within that margin. Signs are counted likewise. A percentage is null where the mean size is within the margin. Agreement between methods doesn't show that they're right.", "quantities": [{"quantity": "the barrier from the lowest earlier minimum on the surface to the saddle, in eV", "methods_and_checks": ["Plane-wave PAW DFT on slabs in VASP 6.6.1, with no zero-point terms. A learned potential proposed the structures, r²SCAN+rVV10 converged them, and any other method is a single point on those. Where 17 saddles from the same search were set against experiments, mostly for small molecules on silicon and metals, r²SCAN+rVV10's energy from the gas was off by 0.38 eV on average (70% of their mean size), and too low in 16. Against seven measured activation energies of eliminations from silanes, halodisilanes and germanes in the gas, r²SCAN+rVV10 with zero-point terms was off by 0.18 eV on average (8%), and missed our mark on the changes between like reactions (0.28 eV off, or about 100% of their mean size). On those molecules ωB97M-V (7%) and CCSD(T) (5%) met our marks. The highest step of one atom's removal didn't predict the measured activation energies of eight whole etches of Si and SiO₂, and missed our mark. Three of those, all by halogens or their atoms, had a stage for which no path to a stable product was found, and the other five were off by 0.8 eV on average (about 80%). These checks, and any counts of repeated searches, are from calculations in our DFT code, another code. The quickest 26 of 28 steps that were searched afresh in both codes had the same sort of outcome, though in one a search found only a part of the path. Their r²SCAN+rVV10 barriers and other energies differed by a mean 0.018 eV (under 2%), and by at most 0.05 eV but for two reaction energies (0.13 and 0.28 eV), whose searches probably found different products. The other 2 weren't compared. RPBE has no dispersion term, so can put a state that dispersion binds, as it does a large adsorbed molecule, far too high. The methods' agreement is therefore also counted without it."], "members": [{"member": "(NH₂)", "note": "Its own record lists a doubt.", "r²SCAN+rVV10": 0.91, "HSE06-D3(BJ)": 1.0, "rev-vdW-DF2": 0.87, "RPBE": 1.07}, {"member": "(OH)", "note": "Its own record lists a doubt.", "r²SCAN+rVV10": 1.04, "HSE06-D3(BJ)": 1.11, "rev-vdW-DF2": 0.97, "RPBE": 1.14}], "agreement": {"margin": 0.03, "all methods but RPBE": {"on_each_member's_sign": {"agree": 2, "disagree": 0}, "on_each_pair's_order": {"agree": 1, "disagree": 0}}, "all methods": {"on_each_member's_sign": {"agree": 2, "disagree": 0}, "on_each_pair's_order": {"agree": 1, "disagree": 0}}, "HSE06-D3(BJ) against r²SCAN+rVV10": {"on_each_member's_sign": {"agree": 2, "disagree": 0}, "on_each_pair's_order": {"agree": 1, "disagree": 0}, "mean_difference": 0.08, "mean_absolute_difference_as_percent_of_the_mean_size": 8.2, "mean_absolute_difference_in_changes_between_members_as_percent_of_their_mean_size": 15.4}, "rev-vdW-DF2 against r²SCAN+rVV10": {"on_each_member's_sign": {"agree": 2, "disagree": 0}, "on_each_pair's_order": {"agree": 1, "disagree": 0}, "mean_difference": -0.055, "mean_absolute_difference_as_percent_of_the_mean_size": 5.6, "mean_absolute_difference_in_changes_between_members_as_percent_of_their_mean_size": 23.1}, "RPBE against r²SCAN+rVV10": {"on_each_member's_sign": {"agree": 2, "disagree": 0}, "on_each_pair's_order": {"agree": 1, "disagree": 0}, "mean_difference": 0.13, "mean_absolute_difference_as_percent_of_the_mean_size": 13.3, "mean_absolute_difference_in_changes_between_members_as_percent_of_their_mean_size": 46.2}}}, {"quantity": "the largest rise on the whole way from the reactants to the products, any desorption included, in eV", "methods_and_checks": ["Plane-wave PAW DFT on slabs in VASP 6.6.1, with no zero-point terms. A learned potential proposed the structures, r²SCAN+rVV10 converged them, and any other method is a single point on those. Where 17 saddles from the same search were set against experiments, mostly for small molecules on silicon and metals, r²SCAN+rVV10's energy from the gas was off by 0.38 eV on average (70% of their mean size), and too low in 16. Against seven measured activation energies of eliminations from silanes, halodisilanes and germanes in the gas, r²SCAN+rVV10 with zero-point terms was off by 0.18 eV on average (8%), and missed our mark on the changes between like reactions (0.28 eV off, or about 100% of their mean size). On those molecules ωB97M-V (7%) and CCSD(T) (5%) met our marks. The highest step of one atom's removal didn't predict the measured activation energies of eight whole etches of Si and SiO₂, and missed our mark. Three of those, all by halogens or their atoms, had a stage for which no path to a stable product was found, and the other five were off by 0.8 eV on average (about 80%). These checks, and any counts of repeated searches, are from calculations in our DFT code, another code. The quickest 26 of 28 steps that were searched afresh in both codes had the same sort of outcome, though in one a search found only a part of the path. Their r²SCAN+rVV10 barriers and other energies differed by a mean 0.018 eV (under 2%), and by at most 0.05 eV but for two reaction energies (0.13 and 0.28 eV), whose searches probably found different products. The other 2 weren't compared. RPBE has no dispersion term, so can put a state that dispersion binds, as it does a large adsorbed molecule, far too high. The methods' agreement is therefore also counted without it."], "members": [{"member": "(NH₂)", "note": "Its own record lists a doubt.", "r²SCAN+rVV10": 0.91, "HSE06-D3(BJ)": 1.0, "rev-vdW-DF2": 0.87, "RPBE": 1.07}, {"member": "(OH)", "note": "Its own record lists a doubt.", "r²SCAN+rVV10": 1.04, "HSE06-D3(BJ)": 1.11, "rev-vdW-DF2": 0.97, "RPBE": 1.14}], "agreement": {"margin": 0.03, "all methods but RPBE": {"on_each_member's_sign": {"agree": 2, "disagree": 0}, "on_each_pair's_order": {"agree": 1, "disagree": 0}}, "all methods": {"on_each_member's_sign": {"agree": 2, "disagree": 0}, "on_each_pair's_order": {"agree": 1, "disagree": 0}}, "HSE06-D3(BJ) against r²SCAN+rVV10": {"on_each_member's_sign": {"agree": 2, "disagree": 0}, "on_each_pair's_order": {"agree": 1, "disagree": 0}, "mean_difference": 0.08, "mean_absolute_difference_as_percent_of_the_mean_size": 8.2, "mean_absolute_difference_in_changes_between_members_as_percent_of_their_mean_size": 15.4}, "rev-vdW-DF2 against r²SCAN+rVV10": {"on_each_member's_sign": {"agree": 2, "disagree": 0}, "on_each_pair's_order": {"agree": 1, "disagree": 0}, "mean_difference": -0.055, "mean_absolute_difference_as_percent_of_the_mean_size": 5.6, "mean_absolute_difference_in_changes_between_members_as_percent_of_their_mean_size": 23.1}, "RPBE against r²SCAN+rVV10": {"on_each_member's_sign": {"agree": 2, "disagree": 0}, "on_each_pair's_order": {"agree": 1, "disagree": 0}, "mean_difference": 0.13, "mean_absolute_difference_as_percent_of_the_mean_size": 13.3, "mean_absolute_difference_in_changes_between_members_as_percent_of_their_mean_size": 46.2}}}, {"quantity": "the saddle's energy from the gas, in eV", "methods_and_checks": ["Plane-wave PAW DFT on slabs in VASP 6.6.1, with no zero-point terms. A learned potential proposed the structures, r²SCAN+rVV10 converged them, and any other method is a single point on those. Where 17 saddles from the same search were set against experiments, mostly for small molecules on silicon and metals, r²SCAN+rVV10's energy from the gas was off by 0.38 eV on average (70% of their mean size), and too low in 16. Against seven measured activation energies of eliminations from silanes, halodisilanes and germanes in the gas, r²SCAN+rVV10 with zero-point terms was off by 0.18 eV on average (8%), and missed our mark on the changes between like reactions (0.28 eV off, or about 100% of their mean size). On those molecules ωB97M-V (7%) and CCSD(T) (5%) met our marks. The highest step of one atom's removal didn't predict the measured activation energies of eight whole etches of Si and SiO₂, and missed our mark. Three of those, all by halogens or their atoms, had a stage for which no path to a stable product was found, and the other five were off by 0.8 eV on average (about 80%). These checks, and any counts of repeated searches, are from calculations in our DFT code, another code. The quickest 26 of 28 steps that were searched afresh in both codes had the same sort of outcome, though in one a search found only a part of the path. Their r²SCAN+rVV10 barriers and other energies differed by a mean 0.018 eV (under 2%), and by at most 0.05 eV but for two reaction energies (0.13 and 0.28 eV), whose searches probably found different products. The other 2 weren't compared. RPBE has no dispersion term, so can put a state that dispersion binds, as it does a large adsorbed molecule, far too high. The methods' agreement is therefore also counted without it."], "members": [{"member": "(NH₂)", "note": "Its own record lists a doubt.", "r²SCAN+rVV10": 0.17, "HSE06-D3(BJ)": 0.3, "rev-vdW-DF2": 0.19, "RPBE": 0.85}, {"member": "(OH)", "note": "Its own record lists a doubt.", "r²SCAN+rVV10": 0.17, "HSE06-D3(BJ)": 0.3, "rev-vdW-DF2": 0.17, "RPBE": 0.82}], "agreement": {"margin": 0.03, "all methods but RPBE": {"on_each_member's_sign": {"agree": 2, "disagree": 0}, "on_each_pair's_order": {"agree": 0, "disagree": 0, "too_close_to_tell": 1}}, "all methods": {"on_each_member's_sign": {"agree": 2, "disagree": 0}, "on_each_pair's_order": {"agree": 0, "disagree": 0, "too_close_to_tell": 1}}, "HSE06-D3(BJ) against r²SCAN+rVV10": {"on_each_member's_sign": {"agree": 2, "disagree": 0}, "on_each_pair's_order": {"agree": 0, "disagree": 0, "too_close_to_tell": 1}, "mean_difference": 0.13, "mean_absolute_difference_as_percent_of_the_mean_size": 76.5, "mean_absolute_difference_in_changes_between_members_as_percent_of_their_mean_size": null}, "rev-vdW-DF2 against r²SCAN+rVV10": {"on_each_member's_sign": {"agree": 2, "disagree": 0}, "on_each_pair's_order": {"agree": 0, "disagree": 0, "too_close_to_tell": 1}, "mean_difference": 0.01, "mean_absolute_difference_as_percent_of_the_mean_size": 5.9, "mean_absolute_difference_in_changes_between_members_as_percent_of_their_mean_size": null}, "RPBE against r²SCAN+rVV10": {"on_each_member's_sign": {"agree": 2, "disagree": 0}, "on_each_pair's_order": {"agree": 0, "disagree": 0, "too_close_to_tell": 1}, "mean_difference": 0.665, "mean_absolute_difference_as_percent_of_the_mean_size": 391.2, "mean_absolute_difference_in_changes_between_members_as_percent_of_their_mean_size": null}}}, {"quantity": "the adsorption energy, in eV", "methods_and_checks": ["Plane-wave PAW DFT on slabs in VASP 6.6.1, with no zero-point terms. A learned potential proposed the structures, r²SCAN+rVV10 converged them, and any other method is a single point on those. Where 17 saddles from the same search were set against experiments, mostly for small molecules on silicon and metals, r²SCAN+rVV10's energy from the gas was off by 0.38 eV on average (70% of their mean size), and too low in 16. Against seven measured activation energies of eliminations from silanes, halodisilanes and germanes in the gas, r²SCAN+rVV10 with zero-point terms was off by 0.18 eV on average (8%), and missed our mark on the changes between like reactions (0.28 eV off, or about 100% of their mean size). On those molecules ωB97M-V (7%) and CCSD(T) (5%) met our marks. The highest step of one atom's removal didn't predict the measured activation energies of eight whole etches of Si and SiO₂, and missed our mark. Three of those, all by halogens or their atoms, had a stage for which no path to a stable product was found, and the other five were off by 0.8 eV on average (about 80%). These checks, and any counts of repeated searches, are from calculations in our DFT code, another code. The quickest 26 of 28 steps that were searched afresh in both codes had the same sort of outcome, though in one a search found only a part of the path. Their r²SCAN+rVV10 barriers and other energies differed by a mean 0.018 eV (under 2%), and by at most 0.05 eV but for two reaction energies (0.13 and 0.28 eV), whose searches probably found different products. The other 2 weren't compared. RPBE has no dispersion term, so can put a state that dispersion binds, as it does a large adsorbed molecule, far too high. The methods' agreement is therefore also counted without it."], "members": [{"member": "(NH₂)", "note": "Its own record lists a doubt.", "r²SCAN+rVV10": -0.73, "HSE06-D3(BJ)": -0.7, "rev-vdW-DF2": -0.67, "RPBE": -0.23}, {"member": "(OH)", "note": "Its own record lists a doubt.", "r²SCAN+rVV10": -0.87, "HSE06-D3(BJ)": -0.81, "rev-vdW-DF2": -0.8, "RPBE": -0.32}], "agreement": {"margin": 0.03, "all methods but RPBE": {"on_each_member's_sign": {"agree": 2, "disagree": 0}, "on_each_pair's_order": {"agree": 1, "disagree": 0}}, "all methods": {"on_each_member's_sign": {"agree": 2, "disagree": 0}, "on_each_pair's_order": {"agree": 1, "disagree": 0}}, "HSE06-D3(BJ) against r²SCAN+rVV10": {"on_each_member's_sign": {"agree": 2, "disagree": 0}, "on_each_pair's_order": {"agree": 1, "disagree": 0}, "mean_difference": 0.045, "mean_absolute_difference_as_percent_of_the_mean_size": 5.6, "mean_absolute_difference_in_changes_between_members_as_percent_of_their_mean_size": 21.4}, "rev-vdW-DF2 against r²SCAN+rVV10": {"on_each_member's_sign": {"agree": 2, "disagree": 0}, "on_each_pair's_order": {"agree": 1, "disagree": 0}, "mean_difference": 0.065, "mean_absolute_difference_as_percent_of_the_mean_size": 8.1, "mean_absolute_difference_in_changes_between_members_as_percent_of_their_mean_size": 7.1}, "RPBE against r²SCAN+rVV10": {"on_each_member's_sign": {"agree": 2, "disagree": 0}, "on_each_pair's_order": {"agree": 1, "disagree": 0}, "mean_difference": 0.525, "mean_absolute_difference_as_percent_of_the_mean_size": 65.6, "mean_absolute_difference_in_changes_between_members_as_percent_of_their_mean_size": 35.7}}}, {"quantity": "the reaction energy, in eV", "methods_and_checks": ["Plane-wave PAW DFT on slabs in VASP 6.6.1, with no zero-point terms. A learned potential proposed the structures, r²SCAN+rVV10 converged them, and any other method is a single point on those. Where 17 saddles from the same search were set against experiments, mostly for small molecules on silicon and metals, r²SCAN+rVV10's energy from the gas was off by 0.38 eV on average (70% of their mean size), and too low in 16. Against seven measured activation energies of eliminations from silanes, halodisilanes and germanes in the gas, r²SCAN+rVV10 with zero-point terms was off by 0.18 eV on average (8%), and missed our mark on the changes between like reactions (0.28 eV off, or about 100% of their mean size). On those molecules ωB97M-V (7%) and CCSD(T) (5%) met our marks. The highest step of one atom's removal didn't predict the measured activation energies of eight whole etches of Si and SiO₂, and missed our mark. Three of those, all by halogens or their atoms, had a stage for which no path to a stable product was found, and the other five were off by 0.8 eV on average (about 80%). These checks, and any counts of repeated searches, are from calculations in our DFT code, another code. The quickest 26 of 28 steps that were searched afresh in both codes had the same sort of outcome, though in one a search found only a part of the path. Their r²SCAN+rVV10 barriers and other energies differed by a mean 0.018 eV (under 2%), and by at most 0.05 eV but for two reaction energies (0.13 and 0.28 eV), whose searches probably found different products. The other 2 weren't compared. RPBE has no dispersion term, so can put a state that dispersion binds, as it does a large adsorbed molecule, far too high. The methods' agreement is therefore also counted without it."], "members": [{"member": "(NH₂)", "note": "Its own record lists a doubt. It's to the lowest product found. The path's own is -1.55 eV in r²SCAN+rVV10.", "r²SCAN+rVV10": -1.66, "HSE06-D3(BJ)": -1.56, "rev-vdW-DF2": -1.47, "RPBE": -1.09}, {"member": "(OH)", "note": "Its own record lists a doubt.", "r²SCAN+rVV10": -1.72, "HSE06-D3(BJ)": -1.61, "rev-vdW-DF2": -1.52, "RPBE": -1.13}], "agreement": {"margin": 0.03, "all methods but RPBE": {"on_each_member's_sign": {"agree": 2, "disagree": 0}, "on_each_pair's_order": {"agree": 1, "disagree": 0}}, "all methods": {"on_each_member's_sign": {"agree": 2, "disagree": 0}, "on_each_pair's_order": {"agree": 1, "disagree": 0}}, "HSE06-D3(BJ) against r²SCAN+rVV10": {"on_each_member's_sign": {"agree": 2, "disagree": 0}, "on_each_pair's_order": {"agree": 1, "disagree": 0}, "mean_difference": 0.105, "mean_absolute_difference_as_percent_of_the_mean_size": 6.2, "mean_absolute_difference_in_changes_between_members_as_percent_of_their_mean_size": 16.7}, "rev-vdW-DF2 against r²SCAN+rVV10": {"on_each_member's_sign": {"agree": 2, "disagree": 0}, "on_each_pair's_order": {"agree": 1, "disagree": 0}, "mean_difference": 0.195, "mean_absolute_difference_as_percent_of_the_mean_size": 11.5, "mean_absolute_difference_in_changes_between_members_as_percent_of_their_mean_size": 16.7}, "RPBE against r²SCAN+rVV10": {"on_each_member's_sign": {"agree": 2, "disagree": 0}, "on_each_pair's_order": {"agree": 1, "disagree": 0}, "mean_difference": 0.58, "mean_absolute_difference_as_percent_of_the_mean_size": 34.3, "mean_absolute_difference_in_changes_between_members_as_percent_of_their_mean_size": 33.3}}}]}